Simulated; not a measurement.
{"material": "amorphous SiO₂/largely crystalline HfO₂ with an oxide layer of 75% P and 25% Nb", "family": "dipole layers between amorphous silica and largely crystalline hafnia", "design": {"dopant": "Nb", "codopant": "P", "share": 75}, "added_cations_1e14_per_cm2": {"Nb": 1.81, "P": 5.44}, "method": "Learned potentials made this structure. NEP89 quenched the two films, and PET-MAD relaxed them, and then, with every mass set to 25 u, melted the middle of the stack at 5000 K, held it at 3200 K for 4.5 ps, cooled it to 1400 K in 9 ps and then to 100 K, and relaxed it. r²SCAN at 500 eV (PAW, Γ point, dipole correction) then relaxed it for up to 12 steps, towards 0.12 eV/Å. Atoms tagged 0 stayed where the potentials put them, and those tagged 2 moved as one body. The undoped stacks' and crystalline oxides' values were calculated beforehand in the DFT code, with the same PAW files. A threshold shift is the vacuum step of a blank, which is the same stack with a layer of HfO₂, less this stack's. Each film's order is measured by the strongest Bragg peak of its outermost 12 cations, which is 1 in a perfect crystal. With only that many atoms, even a glass has a sizeable peak by chance. They are mostly atoms that are held during the melt, so either film can be less ordered nearer the layer. A cell counts only if a chain of bonds to oxygen joins the silica to the hafnia. By our own rule, a bond is within 1.25 times the sum of two covalent radii, or 3.1 Å for Ag, Cd, Hg, Tl, Pb, Bi and Po. This test wasn't applied to the blank's cells, or to those of the check against measurements. In trials with P alone, no chain of bonds joined the silica to the hafnia in 3 of 16 cells. The shift of such a cell is that of two separate faces with the oxide between them, and not of a bonded gate stack.", "check_against_measurements": "This method missed its check: for six elements, differences between mean shifts were 0.32 V off, where 0.25 was allowed and predicting no change gives 0.44. That supports a large change's direction, and not its size. The other quantities are unchecked. No measured shift was compared for Nb. No measured shift was compared for P.", "limits": "There is no silicon channel, gate metal or fixed charge, and the layer was put at the interface by hand. The potentials have no explicit long-range electrostatics. PET-MAD's energies favour large dipoles more than r²SCAN's do, so it probably exaggerates differences between layers. The slab's free faces can set its gap. The melt's height is fixed by an assumed volume for each oxide, which the added thickness mostly repeats.", "zero_of_the_shifts": "The blank only adds HfO₂ to HfO₂, which should shift nothing, yet its vacuum step lies 0.26 ± 0.05 V from that of the stack with no layer, for an unknown cause. So the zero of these shifts is unsure by about that much, and those from the blank were mostly more negative than the measured ones.", "threshold_shift_of_all_cells_V": {"mean": -0.595, "standard_error": 0.086, "cells": 114, "mean_from_the_stack_with_no_layer": -0.318}, "r2SCAN": {"vacuum_step_hafnia_less_silica_eV": -0.776, "slab_gap_eV": 3.217, "highest_filled_state_shares": {"O": 0.95, "Si": 0.0, "Hf": 0.05, "P": 0.0, "Nb": 0.0}, "lowest_empty_state_shares": {"O": 0.3, "Si": 0.01, "Hf": 0.01, "P": 0.01, "Nb": 0.67}, "threshold_shift_V": -0.846, "largest_force_left_eV_per_angstrom": 0.11, "dopants": {"Nb": {"effective_coordination_number": 4.35, "oxygen_bond_angstrom": 1.904, "share_of_its_oxygens_on_Si": 0.11, "share_of_its_oxygens_on_Hf": 0.33}, "P": {"effective_coordination_number": 3.91, "oxygen_bond_angstrom": 1.538, "share_of_its_oxygens_on_Si": 0.23, "share_of_its_oxygens_on_Hf": 0.45}}, "strongest_Bragg_peak_of_the_outermost": {"Hf": 1.0, "Si": 0.53}, "fewest_bonds_to_cut_to_part_the_films": 4, "Si_O_Si_bridges": 45, "oxygens_on_one_Si": 6, "O_O_bonds": 0}, "structure_from_the_learned_potentials": {"cell_angstrom": [10.5, 10.5, 30.0], "elements": "O Si O Si O O O Si Si Si Si O O O O O O O Si O O O O O O O O Si Si O O O Si Si Si Si O O O O O Si O Si Si O O Si O O O Si Si Si O O Si O O O O O O O O O O Si Si O O Si O O O O Hf O Hf O Hf O O O O O O O Hf O O O O Hf O Hf Hf Hf Hf Hf O O O O O O O O Hf Hf O O O O O O O O Hf Hf O O Hf O Hf O O Hf O Hf O Hf O O Hf O Hf O Hf Hf O Hf O O O O O O O P P O P O O O O O O P O Nb O O O O Nb O O O P P", "tags": "1110001101110111100011001101110100101100111100011110000000010000010000011221121111111212211212212211222212111121112221121222222221121121221211221111111111111111111111111111", "positions_angstrom": [[8.581, 9.007, 14.927], [5.443, 2.621, 13.317], [6.792, 2.333, 10.044], [8.991, 2.382, 6.281], [5.299, 9.043, 7.18], [9.316, 6.219, 5.195], [2.462, 7.329, 15.026], [9.708, 1.775, 10.96], [4.609, 7.704, 7.763], [0.395, 4.729, 10.277], [7.006, 2.353, 11.651], [1.843, 10.146, 10.009], [9.418, 9.768, 7.543], [10.364, 3.215, 10.591], [6.944, 5.685, 9.696], [0.528, 6.022, 11.336], [4.312, 5.106, 9.594], [3.86, 3.095, 8.068], [1.38, 1.75, 6.64], [6.755, 5.609, 5.188], [1.5, 2.819, 12.448], [4.875, 7.581, 9.349], [10.026, 8.776, 5.194], [5.055, 3.831, 5.929], [6.134, 1.318, 12.6], [8.995, 1.065, 9.668], [8.08, 2.36, 7.635], [5.426, 6.208, 10.065], [0.022, 7.592, 11.392], [1.153, 8.584, 12.016], [10.437, 7.407, 7.393], [8.547, 2.128, 12.022], [5.292, 5.45, 5.861], [2.692, 6.386, 6.212], [2.648, 0.857, 9.315], [8.342, 5.941, 8.821], [5.354, 6.569, 11.698], [9.67, 5.346, 9.434], [0.071, 2.704, 6.554], [8.96, 0.892, 5.577], [1.824, 4.452, 9.576], [2.802, 1.882, 12.091], [2.02, 4.599, 14.073], [1.377, 10.108, 11.557], [9.948, 10.167, 6.044], [8.339, 5.241, 7.38], [8.464, 3.611, 5.362], [7.613, 1.482, 8.908], [0.09, 0.603, 11.631], [2.498, 0.343, 12.487], [8.939, 0.829, 15.674], [4.161, 2.634, 6.546], [5.199, 0.071, 7.695], [8.218, 5.172, 5.761], [0.951, 0.298, 6.042], [2.693, 2.35, 5.875], [10.4, 7.28, 5.762], [2.547, 5.174, 7.305], [3.906, 0.121, 8.674], [10.238, 8.288, 9.913], [8.208, 7.57, 8.662], [5.4, 6.366, 7.228], [3.919, 6.022, 5.178], [6.625, 0.3, 8.403], [1.715, 1.569, 8.204], [3.041, 1.931, 10.491], [4.995, 1.237, 6.569], [9.597, 8.398, 8.392], [3.162, 4.442, 8.633], [3.12, 7.67, 7.106], [1.366, 6.71, 5.36], [8.411, 7.73, 13.824], [8.546, 3.876, 16.07], [1.859, 9.718, 24.818], [1.86, 6.22, 24.822], [10.112, 3.653, 13.895], [6.168, 2.566, 19.271], [1.857, 2.717, 24.818], [6.58, 9.822, 19.279], [0.039, 4.508, 19.069], [1.076, 2.487, 19.109], [3.086, 6.436, 20.606], [2.43, 3.988, 19.919], [5.585, 6.17, 21.131], [0.02, 0.845, 19.229], [4.264, 4.47, 22.809], [8.324, 6.398, 20.522], [9.514, 4.475, 22.807], [3.01, 7.968, 24.394], [5.703, 9.555, 21.104], [0.284, 6.196, 21.128], [9.517, 7.968, 22.809], [3.885, 2.611, 12.996], [3.006, 0.968, 24.391], [6.785, 0.97, 23.005], [2.647, 5.435, 15.896], [0.424, 9.718, 23.289], [5.675, 6.219, 23.293], [4.477, 7.987, 20.596], [9.683, 7.971, 20.707], [9.51, 0.974, 22.806], [1.539, 4.47, 23.004], [9.55, 9.722, 24.757], [9.548, 2.722, 24.758], [5.292, 2.873, 21.052], [9.552, 6.22, 24.764], [2.583, 1.412, 18.529], [8.417, 9.34, 20.048], [3.505, 10.386, 17.726], [6.823, 5.949, 19.237], [6.789, 4.471, 23.003], [5.294, 4.611, 19.056], [10.365, 2.695, 21.04], [0.491, 4.788, 16.217], [4.26, 0.969, 22.808], [7.111, 6.219, 24.821], [4.301, 9.72, 24.766], [5.898, 2.821, 17.266], [9.358, 4.54, 20.673], [8.256, 0.97, 24.39], [3.611, 9.07, 19.237], [4.301, 6.217, 24.762], [8.26, 7.969, 24.392], [1.544, 7.969, 23.002], [3.006, 4.467, 24.392], [7.108, 2.722, 24.819], [6.791, 7.968, 23.004], [5.671, 2.721, 23.292], [7.11, 9.718, 24.819], [9.358, 0.699, 20.686], [0.151, 9.659, 21.258], [5.672, 9.718, 23.293], [7.554, 1.193, 19.83], [6.32, 3.67, 12.386], [0.421, 2.72, 23.289], [7.711, 3.964, 19.72], [8.258, 4.47, 24.392], [1.535, 0.969, 23.002], [4.186, 4.589, 20.727], [0.423, 6.22, 23.293], [5.258, 0.688, 18.695], [1.587, 5.832, 19.422], [4.266, 7.975, 22.811], [4.298, 2.719, 24.761], [6.846, 7.587, 13.455], [3.745, 3.74, 16.288], [9.268, 7.786, 12.452], [8.796, 6.418, 14.668], [4.439, 7.95, 13.654], [4.804, 2.638, 16.224], [5.582, 7.897, 12.553], [5.678, 9.104, 11.752], [8.57, 9.917, 16.211], [8.16, 6.117, 17.682], [4.189, 1.256, 16.225], [7.342, 9.86, 17.063], [5.635, 2.843, 14.889], [1.24, 2.298, 14.922], [0.065, 7.334, 16.52], [1.127, 3.408, 13.836], [1.677, 9.257, 17.257], [9.879, 2.598, 15.734], [9.739, 9.514, 17.198], [0.124, 2.437, 17.323], [4.189, 8.965, 16.022], [0.32, 7.853, 18.905], [9.337, 5.644, 16.297], [6.01, 7.812, 19.105], [2.403, 6.086, 17.722], [4.546, 6.412, 15.695], [3.94, 7.738, 15.182], [0.431, 8.468, 17.45]]}, "structure_after_r2SCAN": {"cell_angstrom": [10.5, 10.5, 30.0], "elements": "O Si O Si O O O Si Si Si Si O O O O O O O Si O O O O O O O O Si Si O O O Si Si Si Si O O O O O Si O Si Si O O Si O O O Si Si Si O O Si O O O O O O O O O O Si Si O O Si O O O O Hf O Hf O Hf O O O O O O O Hf O O O O Hf O Hf Hf Hf Hf Hf O O O O O O O O Hf Hf O O O O O O O O Hf Hf O O Hf O Hf O O Hf O Hf O Hf O O Hf O Hf O Hf Hf O Hf O O O O O O O P P O P O O O O O O P O Nb O O O O Nb O O O P P", "tags": "1110001101110111100011001101110100101100111100011110000000010000010000011221121111111212211212212211222212111121112221121222222221121121221211221111111111111111111111111111", "positions_angstrom": [[8.727, 8.781, 14.865], [5.461, 2.536, 13.252], [6.799, 2.392, 9.973], [8.991, 2.382, 6.281], [5.299, 9.043, 7.18], [9.316, 6.219, 5.195], [2.622, 7.212, 14.926], [9.686, 1.768, 10.945], [4.609, 7.704, 7.763], [0.401, 4.702, 10.254], [6.995, 2.377, 11.574], [1.793, 10.168, 9.996], [9.418, 9.768, 7.543], [10.351, 3.189, 10.528], [6.943, 5.666, 9.67], [0.59, 5.994, 11.297], [4.309, 5.102, 9.585], [3.86, 3.095, 8.068], [1.38, 1.75, 6.64], [6.755, 5.609, 5.188], [1.555, 2.83, 12.304], [4.869, 7.568, 9.348], [10.026, 8.776, 5.194], [5.055, 3.831, 5.929], [6.123, 1.279, 12.441], [8.973, 1.032, 9.669], [8.08, 2.36, 7.635], [5.435, 6.19, 10.042], [0.048, 7.55, 11.356], [1.131, 8.578, 12.006], [10.437, 7.407, 7.393], [8.527, 2.18, 11.984], [5.292, 5.45, 5.861], [2.692, 6.386, 6.212], [2.645, 0.848, 9.307], [8.342, 5.941, 8.821], [5.386, 6.494, 11.673], [9.665, 5.349, 9.445], [0.071, 2.704, 6.554], [8.96, 0.892, 5.577], [1.822, 4.408, 9.552], [2.835, 1.839, 12.053], [2.111, 4.552, 13.949], [1.333, 10.103, 11.547], [9.948, 10.167, 6.044], [8.339, 5.241, 7.38], [8.464, 3.611, 5.362], [7.614, 1.478, 8.894], [0.049, 0.6, 11.656], [2.48, 0.317, 12.455], [9.151, 0.586, 15.607], [4.161, 2.634, 6.546], [5.199, 0.071, 7.695], [8.218, 5.172, 5.761], [0.951, 0.298, 6.042], [2.693, 2.35, 5.875], [10.4, 7.28, 5.762], [2.547, 5.174, 7.305], [3.906, 0.121, 8.674], [10.26, 8.269, 9.893], [8.208, 7.57, 8.662], [5.4, 6.366, 7.228], [3.919, 6.022, 5.178], [6.625, 0.3, 8.403], [1.715, 1.569, 8.204], [3.116, 1.896, 10.467], [4.995, 1.237, 6.569], [9.597, 8.398, 8.392], [3.162, 4.442, 8.633], [3.12, 7.67, 7.106], [1.366, 6.71, 5.36], [8.499, 7.517, 13.792], [8.75, 3.614, 16.06], [2.117, 9.386, 24.695], [2.118, 5.888, 24.7], [10.2, 3.593, 13.827], [6.424, 2.264, 19.155], [2.116, 2.386, 24.696], [6.817, 9.529, 19.17], [0.289, 4.198, 18.961], [1.304, 2.185, 19.02], [3.343, 6.126, 20.473], [2.688, 3.699, 19.77], [5.842, 5.85, 21.017], [0.234, 0.547, 19.096], [4.522, 4.139, 22.686], [8.576, 6.067, 20.448], [9.772, 4.144, 22.685], [3.268, 7.637, 24.271], [5.95, 9.241, 20.992], [0.546, 5.883, 21.0], [9.776, 7.636, 22.686], [3.89, 2.515, 13.028], [3.265, 0.637, 24.268], [7.043, 0.639, 22.882], [2.824, 5.286, 15.777], [0.682, 9.386, 23.166], [5.933, 5.888, 23.17], [4.736, 7.672, 20.468], [9.923, 7.656, 20.587], [9.769, 0.643, 22.683], [1.797, 4.139, 22.881], [9.808, 9.39, 24.634], [9.806, 2.391, 24.636], [5.544, 2.557, 20.92], [9.81, 5.888, 24.642], [2.812, 1.122, 18.452], [8.653, 9.019, 19.936], [3.743, 10.124, 17.626], [7.08, 5.641, 19.161], [7.047, 4.14, 22.88], [5.544, 4.323, 18.954], [10.631, 2.376, 20.93], [0.697, 4.539, 16.156], [4.518, 0.638, 22.686], [7.369, 5.888, 24.699], [4.559, 9.389, 24.644], [6.047, 2.603, 17.173], [9.615, 4.226, 20.563], [8.514, 0.639, 24.268], [3.918, 8.784, 19.103], [4.559, 5.886, 24.639], [8.518, 7.637, 24.27], [1.802, 7.638, 22.88], [3.265, 4.136, 24.27], [7.366, 2.39, 24.697], [7.049, 7.637, 22.882], [5.929, 2.389, 23.17], [7.368, 9.387, 24.696], [9.601, 0.361, 20.568], [0.402, 9.329, 21.129], [5.93, 9.387, 23.171], [7.798, 0.878, 19.714], [6.276, 3.647, 12.344], [0.68, 2.389, 23.167], [7.978, 3.653, 19.596], [8.516, 4.139, 24.269], [1.794, 0.638, 22.879], [4.435, 4.278, 20.61], [0.682, 5.889, 23.17], [5.512, 0.411, 18.56], [1.833, 5.528, 19.309], [4.524, 7.644, 22.689], [4.556, 2.388, 24.638], [6.919, 7.346, 13.483], [3.895, 3.576, 16.182], [9.274, 7.657, 12.382], [8.943, 6.193, 14.58], [4.563, 7.962, 13.548], [4.946, 2.455, 16.14], [5.749, 7.79, 12.518], [6.035, 8.961, 11.705], [8.773, 9.686, 16.144], [8.438, 5.87, 17.611], [4.319, 1.082, 16.125], [7.549, 9.621, 16.999], [5.773, 2.67, 14.809], [1.394, 2.192, 14.727], [0.286, 7.086, 16.378], [1.206, 3.371, 13.719], [1.887, 9.003, 17.173], [10.097, 2.376, 15.655], [9.943, 9.24, 17.1], [0.379, 2.146, 17.205], [4.388, 8.781, 15.952], [0.528, 7.559, 18.774], [9.536, 5.395, 16.186], [6.276, 7.498, 19.007], [2.618, 5.892, 17.604], [4.731, 6.26, 15.474], [4.098, 7.602, 15.057], [0.645, 8.2, 17.336]]}, "notes_on_the_results": {"note": "This is one small cell. Its step scatters from cell to cell by 0.6 to 1.2 V, depending on the layer, so only the mean of many is a prediction. A state's shares are as the DFT code divides it among the atoms, and another division would give other shares. In 30 of the 114 cells in the mean, cutting 3 bonds or fewer would part the two films. The other 84 have a mean shift of −0.62 ± 0.10 V."}, "run_times": ["melt and quench of 2 cells with the learned potential PET-MAD, 64 runs (172 atoms): 2,128 to 6,033 s each on 4 vCPUs (AMD EPYC, Intel Xeon).", "r²SCAN relaxation, 127 runs (172 atoms): 105 to 955 s each on 16 vCPUs (AMD EPYC, Intel Xeon).", "HSE06 single point, 3 runs (172 atoms): 422 to 523 s each on 16 vCPUs (AMD EPYC, Intel Xeon)."]}